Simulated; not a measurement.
{"formula": "NaAg5Cl8", "space_group": "I-4", "property": "relaxed structure and formation energy", "method": {"name": "r²SCAN+rVV10", "program": "dft"}, "notes": ["The hull is built from a list of measured and predicted phases of these elements, in the same method. Most of those were relaxed by a learned potential and then loosely by DFT, which in a few left the potential's cell as it was.", "In our tests the cohesive energies of 22 transition metals missed by 0.4 eV per atom on average, and a compound carries its elements' errors in proportion.", "The states at the Fermi level are averaged over about 0.1 eV.", "A label such as Ag1 counts that element's sites, in the structure's order.", "The formation energy is relative to bcc Na, fcc Ag and Cl₂ molecules.", "Our list of phases has no other structure of this formula, so none was compared."], "caution": "Some of these results are doubtful; see the notes after them.", "structure": {"cell": {"a": 8.662, "c": 7.938}, "sites": [["Na", "2a", 0, 0, 0], ["Ag", "2c", 0, 0.5, 0.25], ["Ag", "8g", 0.1998, 0.2534, 0.6249], ["Cl", "8g", 0.0364, 0.2112, 0.3414], ["Cl", "8g", 0.0435, 0.2922, 0.9079]], "relaxed_in": "r²SCAN+rVV10", "before_relaxation": {"source": "a calculated one from the Alexandria database", "space_group": "I-4", "cell": {"a": 9.755, "c": 7.592}, "sites": [["Na", "2a", 0, 0, 0], ["Ag", "2c", 0, 0.5, 0.25], ["Ag", "8g", 0.2376, 0.2396, 0.6155], ["Cl", "8g", 0.0593, 0.2557, 0.3586], ["Cl", "8g", 0.0774, 0.2525, 0.8764]]}}, "values": {"formation_energy_eV_per_atom": -0.837, "energy_above_hull_meV_per_atom": 28, "cohesive_energy_eV_per_atom": 2.8, "band_gap_eV": 0.0, "states_at_fermi_level_per_eV_per_atom": 0.72, "unenhanced_sommerfeld_coefficient_mJ_per_K2_per_mol_of_atoms": 1.69, "density_g_per_cm3": 4.72, "volume_Å3_per_atom": 21.27, "magnetic_order": "none", "dimensions_of_bonding": 3, "is_polar": false, "nearest_neighbours_Å": {"Ag–Cl": 2.53, "Na–Cl": 2.66}, "neighbours": {"Na": "8 Cl (4 at 2.66 and 4 at 3.29 Å) [distorted NaCl₈ triangular dodecahedron]", "Ag1": "8 Cl (4 at 2.62 and 4 at 3.28 Å) [distorted AgCl₈ triangular dodecahedron]", "Ag2": "6 Cl at 2.53 to 2.88 Å [AgCl₆ octahedron, uneven bonds, angles 76 to 117°]", "Cl1": "4 Ag at 2.53 to 2.88 Å and 1 Na at 3.29 Å", "Cl2": "4 Ag (3 at 2.53 to 2.84 and 1 at 3.28 Å) and 1 Na at 2.66 Å"}, "shortest_distances_of_other_pairs_Å": {"Na–Ag": 3.51, "Ag–Ag": 3.55}, "lowest_mixture_of_other_formulas": [{"formula": "Ag3Cl4", "space_group": "P-1", "share_of_atoms": 0.667, "formation_energy_eV_per_atom": -0.66, "structure_is_by_analogy": true}, {"formula": "Ag3Cl5", "space_group": "C2/m", "share_of_atoms": 0.191, "formation_energy_eV_per_atom": -0.621, "structure_is_by_analogy": true}, {"formula": "NaCl", "space_group": "Fm-3m", "share_of_atoms": 0.143, "formation_energy_eV_per_atom": -2.147, "structure_is_from": "the Materials Project"}], "energy_above_that_mixture_meV_per_atom": 28}, "notes_on_the_results": {"notes": ["DFT reaches this structure both by itself and after a learned potential has taken the relaxation's first steps. No distortion of lower symmetry was looked for, except any that an order of spins or orbitals brings, so the crystal may be unstable against one.", "The crystal's relaxation moved far from the starting structure.", "Through its 8 Cl, Na shares faces with 4 Ag, edges with 8 Ag, and corners with 4 Ag. Through its 8 Cl, Ag1 shares faces with 4 Ag, edges with 4 Na and 4 Ag, and corners with 4 Ag. Through its 6 Cl, Ag2 shares faces with 1 Na and 1 Ag, edges with 1 Na and 3 Ag, and corners with 1 Na and 9 Ag (Ag–Cl–Ag 115 to 149°).", "No lower state came from starting with parallel or opposed spins.", "Its Fermi level lies about 0.3 eV below a gap of about 2.6 eV, with 2 holes between them for every 14 atoms.", "By the formula's charges, there are holes on its Ag or its anions, which r²SCAN+rVV10 may spread too far. So the real crystal may have moments or a gap, as most other salts with such holes do in our calculations."], "on_the_method": {"known_error": "On compounds with a large volume per atom in our tests, it missed measured formation enthalpies by 0.06 eV per atom and volumes by 1.7% on average. Its competing phases and elements may have used any of our builds. Put on one zero, their energies agreed within 0.13 meV per atom in nine of ten, but about one magnetic run in fifty ended in another state."}}, "run_times": {"relaxation_and_ground_state": ["The learned potential PET-MAD, first guess at the structure, which DFT may not use (14 atoms): 10 s on 4 vCPUs (AMD EPYC).", "r²SCAN+rVV10 single point, 7 runs (14 atoms): from 9 s (4×4×4 k-mesh, light settings) to 31 s (4×4×4 k-mesh, spin-polarised, light settings) on 4 vCPUs, summing to 2.1 min.", "r²SCAN+rVV10 single point, 10 runs: from 8 s to 18 s (both of those: 28 atoms, 32 k-points, spin-polarised, light settings) on 16 vCPUs, summing to 2.3 min.", "r²SCAN+rVV10 relaxation, 4 runs (14 atoms): from 7 s (4×4×4 k-mesh, 2 steps) to 26 s (45 k-points, spin-polarised, 10 steps) on 16 vCPUs, summing to 68 s.", "r²SCAN+rVV10 single point with band energies (14 atoms, 192 k-points, bands at 130 k-points): 28 s on 16 vCPUs (AMD EPYC).", "Together these used 71 vCPU-minutes."]}}